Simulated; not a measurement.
{"formula": "ZnSnP4O12", "space_group": "C2/c", "property": "spin–orbit splittings at the band edges", "method": {"name": "r²SCAN with spin–orbit coupling", "program": "dft", "known_error": "In our tests on 11 semiconductors with no atom heavier than tellurium, r²SCAN's split-off energies were typically 5% under the measured ones (in Carrier and Wei, arXiv:cond-mat/0403409), while its gaps are usually too narrow, and its spin splittings have had only one test against measurement (Sakano et al., arXiv:1205.3005)."}, "notes": ["The bands, and so the gap, were made self-consistent with spin–orbit coupling, with no atom moved.", "The crystal has an inversion, which with time reversal keeps every level twofold, so no band's spins are split.", "Coordinates of k are in the reciprocal axes of the conventional cell.", "The remaining notes are on the crystal's structure and ground state.", "The gap in r²SCAN is typically 20 to 30% too narrow, by our tests."], "caution": "The crystal's structure or ground state is in some doubt; see the notes after the results.", "structure": {"cell": {"a": 12.624, "b": 10.388, "c": 8.904, "beta": 126.07}, "sites": [["Zn", "4e", 0, 0.3196, 0.25], ["Sn", "4a", 0, 0, 0], ["P", "8f", 0.2253, 0.4411, 0.9774], ["P", "8f", 0.2308, 0.2496, 0.2253], ["O", "8f", 0.1099, 0.2101, 0.2112], ["O", "8f", 0.1324, 0.45, 0.4121], ["O", "8f", 0.1322, 0.0408, 0.8736], ["O", "8f", 0.1708, 0.3269, 0.0357], ["O", "8f", 0.1622, 0.1813, 0.6084], ["O", "8f", 0.2099, 0.3789, 0.7997]], "relaxed_in": "r²SCAN", "starting_structure": "a calculated one from the Alexandria database"}, "values": {"r²SCAN_gap_without_the_coupling_eV": 4.11, "r²SCAN_gap_with_the_coupling_eV": 4.06, "valence_top_at": "Γ", "conduction_bottom_at": "zone-boundary point k = (0.5, 0.5, 0)", "valence_spin_splitting_meV": 0, "valence_spin_splitting_coefficient_α_eV_Å": 0, "conduction_spin_splitting_meV": 0, "conduction_spin_splitting_coefficient_α_eV_Å": 0}, "ground_state": {"method": "r²SCAN", "program": "dft", "energy_above_hull_meV_per_atom": 64, "magnetic_order": "none"}, "notes_on_the_results": {"notes": ["Without the coupling, neither edge is a threefold level that lies clear of the other bands, so no split-off energy is given.", "The remaining notes are on the crystal's structure and ground state.", "The crystal's relaxation moved far from the starting structure."]}, "run_times": {"this_property": ["r²SCAN+SOC single point with band energies (36 atoms, 24 k-points, with a search for the band edges over many further k-points): 23 s on 16 vCPUs (AMD EPYC)."]}}